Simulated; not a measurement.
{"formula": "HoFeC2", "space_group": "Amm2", "property": "phonon-limited electrical resistivity", "method": {"name": "An attempt at harmonic phonons and their coupling to each spin's electrons by linear response in PBEsol, without spin–orbit coupling, and then at the Boltzmann equation with the spins held as they came out, whose result our own script scales to the converged plasma energies", "program": "our DFT code"}, "notes": ["Magnons and disorder of the spins are left out. They add to the resistivity and mix the two spins' currents, the more so the nearer the ordering temperature is, which isn't calculated here. The 4f electrons of Ho are held in the core, so their moments neither scatter the carriers here nor count in telling which spin is the majority.", "These numbers are for spins that are held in order, which can itself make directions differ. If the real crystal orders only below 300 K, or not at all, then at 300 K its current isn't polarised, and any disordered moments may scatter more than the phonons do.", "It's in PBEsol since we don't run r²SCAN's linear response on magnets.", "The remaining notes are on the crystal's structure and ground state.", "Ho is calculated as trivalent, with its 4f electrons held in the core, so their moment and levels are left out. Its PAW file is pslibrary's, regenerated with an added f projector that was set by agreement with VASP.", "r²SCAN puts the magnetic metals Cr, Fe and Co too low in energy beside many of their compounds, so one that has been made can seem unstable, most of all where that element is among its competing phases.", "r²SCAN can give a metal moments that are too large, or that the real one lacks, and can choose the wrong order."], "caution": "Some of these results are doubtful; see the notes after them.", "values": {"resistivity_300K_microohm_cm": null}, "structure": {"cell": {"a": 3.629, "b": 4.509, "c": 5.913}, "sites": [["Ho", "2a", 0, 0, 0], ["Fe", "2b", 0.5, 0, 0.4083], ["C", "4e", 0.5, 0.1574, 0.7144]], "relaxed_in": "r²SCAN", "starting_structure": "a calculated one from the Materials Project"}, "ground_state": {"method": "r²SCAN", "program": "our DFT code", "energy_above_hull_meV_per_atom": 25, "magnetic_order_without_4f_moments": "antiferromagnetic"}, "notes_on_the_results": {"notes": ["No value is given. PBEsol loses or turns 100% of its moments, so the response would be of another state than the ground state's. Either state may be the real one.", "The run's numbers follow all the same. They may be far off.", "Our DFT code relaxed the crystal again in PBEsol, starting from the ground state's magnetic order, where its volume is 4.2% smaller. The moments within its atoms' spheres are 56% below the ground state's, and its net moment is 0.82 μB per formula unit, against the ground state's 0.00. Linear response gave its harmonic phonons and their coupling to each spin's electrons, on a mesh that stands for a supercell 11 Å wide.", "With the spins held as they came out, the Boltzmann equation gives a perfect crystal 69.1 μΩ cm from phonons at 300 K, as the inverse of its mean conductivity. It is 99.1 along a, 102 along b and 42.6 along c. The mean free path, weighted by the current, is 3.28 nm.", "Carriers, in PBEsol: those of one spin have a plasma energy of 1.75 eV and 0.20 states per eV per atom, with λ = 0.39 and λ_tr = 0.39. Those of the other have a plasma energy of 2.03 eV and 0.37 states per eV per atom, with λ = 0.68 and λ_tr = 0.71. λ_tr counts each collision by how much it turns the current.", "By Ziman's formula, each spin's conductivity goes as its plasma energy squared over λ_tr. If only phonons scatter, and no collision flips a spin, the current's spin polarisation is then 18% in size in the mean over directions, and up to 34% along the best one. It has no sign, since neither spin is clearly the majority.", "By Drude's formula, the resistivity is scaled from the plasma energies on the Fermi surface's mesh to the converged ones. On half as many points along each axis of that mesh, it differs by up to 1%. For any spin that carries much of the current, the full mesh's density of states is within 3% of the converged one. The phonons' own mesh wasn't refined. At q = (0.25, 0, 0.5) and q = (0.25, 0.5, 0) in the reciprocal axes of the cell that is given, where a distortion would double the magnetic cell, the phonons are merely interpolated, so an instability there could be missed.", "The remaining notes are on the crystal's structure and ground state.", "Against the structure on which the magnetic orders were first compared, the lowest one's relaxation strains the crystal by up to 1.6%."], "on_the_method": {"known_error": "It leaves out magnons and disorder of the spins, and in our tests it gave 0.24 to 0.79 times the measured resistivities of seven magnets that are ordered at 300 K, and Fe's current a polarisation of 21%, against 77% measured in a film (arXiv:2412.20531), but no crystal in those tests has 4f moments. Those runs had passed the checks that this one failed."}}, "run_times": {"this_property": ["Our DFT code, PBEsol single point, 3 runs (8 atoms): from 8 s (1,008 k-points) to 58 s (1,008 k-points, spin-polarised) on 4 vCPUs, summing to 86 s.", "Our DFT code, PBEsol single point (8 atoms, 1,008 k-points, spin-polarised): 44 s on 16 vCPUs (AMD EPYC).", "Our DFT code, PBEsol relaxation, 2 runs (8 atoms, spin-polarised): 71 s (400 k-points, 9 steps) and 76 s (1,008 k-points, 7 steps) on 16 vCPUs (AMD EPYC).", "Our DFT code, PBEsol DFPT electron–phonon coupling with its ground state and Boltzmann resistivity (8 atoms, 432 k-points, 16-point q-mesh, 8,192-point fine k- and q-mesh, spin-polarised): 13 min on 60 vCPUs (AMD EPYC).", "Together these used 14 vCPU-hours."]}}